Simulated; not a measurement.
{"formula": "MgCoCl4·8H2O", "space_group": "P-1", "property": "band gap", "method": {"name": "HSE06, without phonons or spin–orbit coupling", "program": "dft", "known_error": "In our tests on 44 magnetic insulators of 3d metals, HSE06 missed the measured gap, mostly an edge of absorption, by 0.7 eV on average, and was usually too wide."}, "notes": ["Whether the gap is direct is judged in the zone of the magnetic cell, which is twice as large as the crystal's primitive cell and folds its bands.", "Excitations within a partly filled d shell can absorb light far below this gap.", "The remaining notes are on the crystal's structure and ground state.", "r²SCAN+U+rVV10 can choose the wrong magnetic order, or give one to a crystal that really has none."], "values": {"band_gap_eV": 4.87, "gap_type": "direct", "least_direct_gap_eV": 4.87, "sizes_of_the_largest_moments_within_atomic_spheres_μB": {"Co": 2.59}}, "structure": {"cell": {"a": 5.975, "b": 6.265, "c": 8.345, "alpha": 80.91, "beta": 89.91, "gamma": 82.74}, "sites": [["Mg", "1a", 0, 0, 0], ["Co", "1h", 0.5, 0.5, 0.5], ["O", "2i", 0.0989, 0.6793, 0.0967], ["O", "2i", 0.1719, 0.9416, 0.7947], ["O", "2i", 0.2425, 0.7442, 0.4354], ["O", "2i", 0.2904, 0.0951, 0.0883], ["H", "2i", 0.0145, 0.4037, 0.8494], ["H", "2i", 0.0946, 0.7311, 0.4839], ["H", "2i", 0.2233, 0.0437, 0.707], ["H", "2i", 0.2385, 0.6375, 0.1598], ["H", "2i", 0.2463, 0.7958, 0.7855], ["H", "2i", 0.2829, 0.1612, 0.1866], ["H", "2i", 0.2684, 0.8955, 0.4331], ["H", "2i", 0.3708, 0.1869, 0.0093], ["Cl", "2i", 0.2482, 0.2373, 0.4401], ["Cl", "2i", 0.378, 0.459, 0.7834]], "relaxed_in": "r²SCAN+U+rVV10 (U = 2.3 eV on Co)", "starting_structure": "a calculated one from the Materials Project"}, "ground_state": {"method": "r²SCAN+U+rVV10", "program": "dft", "energy_above_hull_meV_per_atom": 0, "band_gap_eV": 3.75, "magnetic_order": "antiferromagnetic"}, "run_times": {"this_property": ["HSE06 single point with band energies (60 atoms, 8 k-points, bands at 5 k-points, spin-polarised): 81 s on 16 vCPUs (AMD EPYC)."]}}